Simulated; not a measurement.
{"formula": "Ba2OS", "space_group": "Pmn2_1", "property": "lattice thermal conductivity", "of": {"temperature_K": 600}, "method": {"name": "the phonons' Boltzmann equation with three-phonon, four-phonon and isotope scattering, and wave-like tunnelling between branches, on forces from r²SCAN+rVV10", "program": "The DFT code, phono3py 4.13 and FourPhonon 1.3, with our own scripts for the force constants", "known_error": "In our tests near 300 K, some in PBEsol, crystals that were too anharmonic for this method or had imaginary modes came out at 0.3 to 4 times the measured value."}, "notes": ["The crystal is taken as perfectly ordered, and any mixing of its elements on one kind of site, as in a solid solution, would usually lower the conductivity, and greatly if their masses differ widely.", "An element's sites are numbered in the order in which the structure lists them.", "Wavevectors q are in the reciprocal axes of the conventional cell.", "The remaining notes are on the crystal's structure and ground state.", "The gap in r²SCAN+rVV10 is typically 20 to 30% too narrow, by our tests."], "caution": "Some of these results are doubtful; see the notes after them.", "values": {"conductivity_W_per_m_K": null}, "structure": {"cell": {"a": 4.083, "b": 8.37, "c": 6.304}, "sites": [["Ba", "2a", 0, 0.0867, 0], ["Ba", "2a", 0, 0.6505, 0.0547], ["O", "2a", 0, 0.1193, 0.5964], ["S", "2a", 0, 0.6364, 0.5616]], "relaxed_in": "r²SCAN+rVV10", "starting_structure": "a calculated one from the Open Quantum Materials Database"}, "ground_state": {"method": "r²SCAN+rVV10", "program": "dft", "energy_above_hull_meV_per_atom": 78, "magnetic_order": "none"}, "notes_on_the_results": {"notes": ["The conductivity isn't settled, since at 600 K the calculated widths of its phonons are on average 10.4% of their frequencies, and we trust this perturbation theory only up to 8%. The fitted force constants give no imaginary phonon.", "The solution itself came to 1.09 W/(m K), as a mean over directions. That and the figures below may be far off, and count as no values. In our tests, crystals that were too anharmonic mostly came out at 0.4 to 0.9 times their measured conductivities, but CuI at 4 times. The force constants were fitted to the forces in 178 randomly displaced supercells, with Born charges found by perturbation theory with r²SCAN.", "By direction, the solution came to 1.31 W/(m K) along a, 0.97 along b and 1.00 along c.", "The heat capacity is 1.52 MJ/(m³ K). In displacements as large as classical thermal motion's, the cubic forces are 27% of the harmonic ones. The strongest bonds set that figure, which says little of a loosely held atom. Over all the modes, most of which carry little heat, the phonons' widths are on average 10.4% of their frequencies. Four-phonon collisions make 19% of the scattering of those that carry the heat.", "Half of the heat is carried by phonons below 47 cm⁻¹, and nine tenths below 105, in a spectrum that reaches 354. Half is carried by free paths of over 5.0 nm, in modes that hold 2.8% of the heat capacity. Half is carried by phonons that are faster than 1.8 km/s, and half by those that live longer than 3.2 ps. These medians follow whichever modes still carry the heat, so more scattering can raise them.", "By frequency, in steps of 20 cm⁻¹ from zero, the shares of the heat are 13, 27, 25, 14, 10, 3, 2, 0, 1 and 1%, with 4% above 200. By branch, counted from the lowest at each wavevector, the first 6 carry 24, 21, 18, 6, 4 and 6%, and the other 18 together 22%.", "These are the 8 modes with the largest shares of the heat on this mesh of 1,309 wavevectors, each with its number of equivalent wavevectors, its frequency, speed and lifetime, and their joint share: branch 3 at q = (0, 1/7, 1/11), ×4, 31 cm⁻¹, 4.1 km/s, 15 ps, 2.9%; branch 3 at q = (1/17, 0, 1/11), ×4, 27 cm⁻¹, 3.9 km/s, 11 ps, 1.8%; branch 3 at q = (0, 1/7, 0), ×2, 25 cm⁻¹, 4.3 km/s, 13 ps, 1.8%; branch 1 at q = (1/17, 0, 0), ×2, 9 cm⁻¹, 2.0 km/s, 73 ps, 1.7%; branch 1 at q = (0, 0, 1/11), ×2, 10 cm⁻¹, 2.0 km/s, 70 ps, 1.7%; branch 2 at q = (0, 0, 1/11), ×2, 10 cm⁻¹, 2.0 km/s, 69 ps, 1.6%; branch 2 at q = (1/17, 1/7, 0), ×4, 17 cm⁻¹, 2.2 km/s, 27 ps, 1.6%; branch 1 at q = (1/17, 1/7, 0), ×4, 15 cm⁻¹, 2.0 km/s, 29 ps, 1.4%. The modes nearest Γ also stand for the longer waves that the mesh misses, so their shares, and those of the lowest frequencies, depend on the mesh. The four-phonon rates are sampled at random, so the lifetime and share of a mode that is scattered mostly that way can be far off.", "It would be 20% higher without four-phonon scattering, the same with one isotope of each element, and 1% lower by relaxation times, which treat every collision as resisting the flow. Tunnelling between modes gives 24% of it, or 0.26 W/(m K), which is left out of the shares of the heat above. Our own correction for the longest sound waves, which phono3py's mesh samples poorly, gives 7% of the conductivity. In grains of 100 nm, whose walls scatter every phonon, it is 0.98 W/(m K), or 90% as much. That includes 0.26 W/(m K) of tunnelling, which was calculated again with the walls' scattering added to the modes' widths. Of the heat in those grains, tunnelling aside, half is carried below 52 cm⁻¹ and nine tenths below 115, and the lowest three branches carry 58%. With tunnelling, the conductivity within such a grain is 1.19 W/(m K) along a, 0.85 along b and 0.89 along c. Tunnelling isn't calculated again for the mean values without four-phonon scattering and with one isotope of each element, but is held at 0.26 W/(m K).", "By the fitted force constants, the lowest optical mode at Γ is 49 cm⁻¹, moving the atoms mostly along a, with 95% of its kinetic energy on Ba (95% on Ba2); and the lowest mode of the waves that double the cell, at q = (0, 1/2, 0), is 31 cm⁻¹, moving the atoms mostly along a, with 95% of its kinetic energy on Ba (83% on Ba2 and 12% on Ba1). Under 40 cm⁻¹ the fit can be off by tens of cm⁻¹, and can hide a weak instability. A mode can be low because its atoms are heavy, so these shares needn't show which atom is held most loosely.", "At 600 K its phonons are strongly damped. Heat then also shifts their frequencies, which is left out, and can change the value by a third or more.", "A separate calculation of its harmonic spectrum, by frozen waves, found no imaginary mode at its own wavevectors."]}, "run_times": {"this_property": ["Drawing of randomly displaced supercells: 1 s on 4 vCPUs (Intel Xeon).", "r²SCAN+rVV10 single point, 90 runs: from 11 s (24 atoms, 4 k-points) to 27 s (24 atoms, 12 k-points) on 4 vCPUs (Intel Xeon), summing to 26 min.", "r²SCAN+rVV10 single point, 92 runs: from 4 s to 24 s (both of those: 40 atoms, 4 k-points) on 16 vCPUs, summing to 14 min.", "r²SCAN DFPT permittivity and Born charges with their ground state (8 atoms, 80 k-points, further k-points of its own for the field's response): 18 s on 16 vCPUs (Intel Xeon).", "phono3py and FourPhonon, phonon Boltzmann transport with three-phonon scattering and randomly sampled four-phonon processes, after a fit of force constants to given forces (8 atoms, 1,309 three-phonon q-points): 6.3 min on 16 vCPUs (AMD EPYC).", "Together these used 7.2 vCPU-hours."]}}